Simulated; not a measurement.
{"material": "amorphous Ge₂₃Se₄₈Te₂₉", "nominal_atomic_percent": {"Ge": 23.0, "Se": 48.0, "Te": 29.0}, "how_its_cells_were_made": "A learned potential (a NEP) cooled 6 melts of about 100 atoms (starting temperature 1200 K) at 0.7 K/ps, under 0.3 GPa, and another, PET-MAD, annealed them. VASP, in r²SCAN+rVV10 without spin, then relaxed each glass's atoms and volume at 0 K. The melts were cooled under a load, which was chosen to bring six trial glasses near their measured densities. So fast a quench leaves more disorder than a real glass has, and the composition may really crystallise or unmix.", "cells": 6, "density": {"method": "The volume that VASP's r²SCAN+rVV10 gave after the learned potential's quench.", "known_error": "It was about 4% under the measured density in 32 chalcogenide glasses and films.", "g_per_cm3": 4.65}, "thermal_conductivity": {"method": "Calculated by the harmonic theory of Allen and Feldman, in r²SCAN+rVV10 without spin, by our plane-wave PAW DFT code. That relaxed each cell's atoms again at its volume, to 0.003 eV/Å, and found its force constants by perturbation theory, at 300 eV and Γ. They were interpolated to 4×4×4 wavevectors, with the long-ranged forces of the Born charges. Those forces are left out in cells 2, 4 and 5, where the filled and empty levels at that k-point, which may be a defect's, lie within 0.5 eV, and the levels there are smeared by 0.05 eV. A mode's diffusivity sums its couplings to the others by the heat flux, and we gave that sum's delta function a Gaussian's standard deviation of 0.34 meV, which is four spacings of the lower half of the modes. The modes have Bose–Einstein statistics, and the structure is frozen at every temperature. Anharmonicity, the long free paths of sound waves, any electrons' heat and a film's interfaces are left out.", "known_error": "It usually reads low, and it failed its check on changes. For about 35 chalcogenide glasses and films at room temperature, it gave a median of about 0.75 of the measured value, and 0.6 to 1.15 for eight in ten. Most bulk selenides read about 0.7, as did Ge₂Sb₂Te₅, the best-measured film, while one laboratory's films and two Te-rich glasses mostly read high. It followed the changes among bulk Ge–Ga–Se glasses, but among like tellurides it did worse than assuming none. Other temperatures are unchecked, and many such glasses soften or crystallise below 600 K.", "numerical_tests": "In tests on about ten chalcogenide cells, another k-point moved the value at 300 K by up to 4%, and the recommended 500 eV by about 1% at most. Leaving out the Born charges' forces lowered it by 2 to 6%. VASP's force constants, with our own sum, gave 7% more in one cell. Twice the atoms moved GeSe₂'s by −1 ± 3%.", "cautions": ["Some of these results are doubtful; see the notes after them."], "at_300_k_w_per_m_k": 0.123, "its_standard_error_over_the_cells": 0.002, "by_cell_at_300_k_w_per_m_k": {"1": 0.126, "2": 0.127, "3": 0.123, "4": 0.113, "5": 0.129, "6": 0.119}, "thermal_diffusivity_at_300_k_mm2_per_s": 0.102, "by_temperature_w_per_m_k": {"100 K": 0.114, "150 K": 0.119, "200 K": 0.121, "250 K": 0.122, "300 K": 0.123, "400 K": 0.123, "500 K": 0.124, "600 K": 0.124}, "notes_on_the_results": {"cautions": ["In cells 5 and 6, some interpolated modes away from Γ are imaginary, and are left out."]}}, "minimum_thermal_conductivity": {"method": "Cahill and Pohl's formula, for comparison, with the speeds of sound from Voigt's averages of VASP's r²SCAN+rVV10 elastic constants. For those a learned potential proposed how the ions follow a strain.", "known_error": "It reads high. For about 35 chalcogenides, the value at 300 K was a median 1.3 times the measured one, and 1.1 to 2.1 for eight in ten. Such cells' Young's moduli average about 14% under the measured ones, so the speeds are probably a little low.", "longitudinal_and_transverse_speeds_km_per_s": [2.11, 1.12], "at_300_k_w_per_m_k": 0.23, "at_high_temperature_w_per_m_k": 0.24}, "thermodynamics": {"method": "Our harmonic sums over the same r²SCAN+rVV10 modes of our DFT code, at constant volume.", "known_error": "They weren't checked against measurements. They leave out anharmonicity, expansion, the glass transition and the configurational entropy.", "heat_capacity_j_per_g_k": {"100 K": 0.196, "150 K": 0.229, "200 K": 0.246, "250 K": 0.254, "300 K": 0.26, "400 K": 0.265, "500 K": 0.267, "600 K": 0.269}, "vibrational_entropy_at_300_k_j_per_k_and_mole_of_atoms": 43.6, "zero_point_energy_mev_per_atom": 24.9}, "vibrations": {"method": "Our sums over the same harmonic r²SCAN+rVV10 modes and Allen–Feldman diffusivities of our DFT code, with the cells pooled. A participation ratio is 1 where all atoms share a mode's energy equally.", "known_error": "They weren't checked against measurements. In four cells of various glasses, VASP's wavenumbers agreed within about 5 cm⁻¹ (root mean square). So small a cell describes the lowest band poorly, and overstates a localised mode's participation ratio.", "columns": ["per cent of the modes", "their mean diffusivity in mm²/s", "per cent of the conductivity at 300 K", "their mean participation ratio at Γ", "per cent of the infrared intensity at Γ, by the Born charges of cells 1, 3 and 6"], "by_wavenumber_per_cm": {"0 to 20": [3.5, 0.416, 15.2, 0.37, 0.3], "20 to 40": [10.2, 0.249, 26.1, 0.41, 1.3], "40 to 60": [11.8, 0.173, 20.9, 0.42, 2.0], "60 to 80": [12.5, 0.132, 16.9, 0.44, 3.1], "80 to 100": [10.5, 0.089, 9.5, 0.39, 4.3], "100 to 120": [6.6, 0.062, 4.1, 0.31, 4.4], "120 to 140": [4.0, 0.036, 1.5, 0.2, 3.2], "140 to 160": [3.4, 0.012, 0.4, 0.09, 2.2], "160 to 180": [4.6, 0.01, 0.4, 0.09, 3.0], "180 to 200": [5.0, 0.013, 0.6, 0.1, 5.8], "200 to 220": [4.7, 0.01, 0.5, 0.07, 5.4], "220 to 240": [4.3, 0.007, 0.3, 0.07, 7.2], "240 to 260": [5.2, 0.028, 1.3, 0.13, 28.2], "260 to 280": [5.4, 0.024, 1.1, 0.13, 14.2], "280 to 300": [4.9, 0.016, 0.7, 0.11, 8.8], "300 to 320": [3.2, 0.016, 0.4, 0.09, 6.7], "320 to 340": [0.1, 0.0, 0.0, 0.04, 0.0]}}, "dielectric_response": {"method": "Perturbation theory in r²SCAN+rVV10 by our DFT code, on one shifted k-point, with the ions' part from the harmonic modes at Γ. One soft mode can dominate that part in a cell, so these are medians over cells 1, 3 and 6.", "known_error": "These weren't checked against measurements, and defect levels in a quenched cell's gap can inflate them. In 99 chalcogenide cells the electronic constant was a median 6% above that of a method in VASP, and the static one 9%. In cells 1 and 6, the program warned that the k-points may be too few for this response.", "electronic_dielectric_constant": 8.9, "static_dielectric_constant": 13.4, "mean_born_charges_e": {"Ge": 2.48, "Se": -1.36, "Te": 0.28}}, "run_times": ["r²SCAN+rVV10 relaxation, perturbation theory with a field and Allen–Feldman sums in our DFT code, 3 runs (100 atoms): 1,017 to 2,852 s each on 16 vCPUs (AMD EPYC).", "r²SCAN+rVV10 relaxation, perturbation theory and Allen–Feldman sums in our DFT code, 3 runs (100 atoms): 1,087 to 2,629 s each on 16 vCPUs (AMD EPYC)."]}